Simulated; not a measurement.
{"formula": "FrSbTeO6", "space_group": "Imma", "property": "spin–orbit splittings at the band edges", "method": {"name": "r²SCAN with spin–orbit coupling", "program": "dft", "known_error": "In our tests on 11 semiconductors with no atom heavier than tellurium, r²SCAN's split-off energies were typically 5% under the measured ones (in Carrier and Wei, arXiv:cond-mat/0403409), while its gaps are usually too narrow, and its spin splittings have had only one test against measurement (Sakano et al., arXiv:1205.3005)."}, "notes": ["The bands, and so the gap, were made self-consistent with spin–orbit coupling, with no atom moved.", "The crystal has an inversion, which with time reversal keeps every level twofold, so no band's spins are split.", "Coordinates of k are in the reciprocal axes of the conventional cell.", "The remaining notes are on the crystal's structure and ground state.", "Rough estimates, from structures that learned potentials relaxed, put some other structures of this formula higher, and DFT didn't calculate them.", "Nearly all the compounds of Fr from which the hull is built are copies of like elements' compounds, so a missing competing phase is likelier than usual.", "The gap in r²SCAN is typically 20 to 30% too narrow, by our tests."], "values": {"r²SCAN_gap_without_the_coupling_eV": 1.49, "r²SCAN_gap_with_the_coupling_eV": 1.49, "valence_top_at": "near k = (0.63, 0, 0)", "conduction_bottom_at": "Γ", "valence_spin_splitting_meV": 0, "valence_spin_splitting_coefficient_α_eV_Å": 0, "conduction_spin_splitting_meV": 0, "conduction_spin_splitting_coefficient_α_eV_Å": 0}, "structure": {"cell": {"a": 7.234, "b": 7.275, "c": 10.278}, "sites": [["Fr", "4e", 0, 0.25, 0.6242], ["Sb", "4c", 0.25, 0.25, 0.25], ["Te", "4a", 0, 0, 0], ["O", "4e", 0, 0.25, 0.3214], ["O", "4e", 0, 0.25, 0.9321], ["O", "16j", 0.1913, 0.052, 0.1227]], "relaxed_in": "r²SCAN", "starting_structure": "a guess, made by putting other elements into another crystal's structure, with its cell estimated from like compounds, by learned potentials and a fit to DFT's volumes"}, "ground_state": {"method": "r²SCAN", "program": "dft", "energy_above_hull_meV_per_atom": 0, "magnetic_order": "none"}, "notes_on_the_results": {"notes": ["Without the coupling, neither edge is a threefold level that lies clear of the other bands, so no split-off energy is given."]}, "run_times": {"this_property": ["r²SCAN+SOC single point with band energies (18 atoms, 48 k-points, with a search for the band edges over many further k-points): 8.6 min on 16 vCPUs (Intel Xeon)."]}}